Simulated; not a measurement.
{"formula": "RbF", "space_group": "Fm-3m", "property": "the optical frequencies, with the atoms that move in each", "method": {"name": "lattice dynamics at Γ, starting from the crystal as relaxed in vdW-DF-cx", "program": "VASP 6.6.1", "run_in": "vdW-DF-cx", "as_run": ["VASP calculated the vibrations at Γ from displacements in vdW-DF-cx, for the relaxed crystal."], "in_general": "The harmonic frequencies at the zone centre of the primitive cell are calculated in the ground state's own method and magnetic order, for a metal or an insulator. They leave out the longitudinal shift, anharmonicity and the rest of the zone, so they can't show that a crystal is stable. Against 15 or more crystals' measurements, r²SCAN's and HSE06's highest frequency was typically 2 or 3% off, more if soft. Our DFT code gives the force constants, or VASP the forces on displaced atoms, from which our own scripts take them. The scripts impose the crystal's symmetry and the acoustic sum rule, and find the modes."}, "notes": ["VASP calculated the vibrations at Γ from displacements in vdW-DF-cx, for the relaxed crystal."], "values": {"lowest_optical_vibration_at_Γ_in_cm⁻¹": 150, "highest_vibration_at_Γ_without_the_longitudinal_shift_in_cm⁻¹": 150}, "structure": {"cell": {"a": 5.655}, "sites": [["Rb", "4a", 0, 0, 0], ["F", "4b", 0.5, 0.5, 0.5]], "relaxed_in": "vdW-DF-cx", "starting_structure": "a measured one from the Crystallography Open Database"}, "notes_on_the_results": {"notes": ["Optical vibrations at Γ in cm⁻¹: 150 (×3). Its kinetic energy is 82% F and 18% Rb. In a polar crystal these are the transverse frequencies.", "Each element's frequency in cm⁻¹, if one of its atoms moved in every primitive cell, all in step, with the other atoms held, as a root mean square over sites and directions: Rb 64 and F 135. That leaves out the forces between an atom and its own copies, the nearest 4.0 Å away, so an atom that moved alone could be far faster. The root mean square of all the frequencies at Γ, with the three acoustic ones as zero, is 106 cm⁻¹."]}, "run_times": {"this_calculation": ["VASP, vdW-DF-cx forces in one displaced cell for Γ phonons, 2 runs (2 atoms, 6×6×6 k-mesh): 24 to 27 s each on 16 vCPUs (AMD EPYC)."]}}